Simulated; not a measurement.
{"formula": "Cu2CdGeTe4", "space_group": "I-42m", "property": "point defect", "of": {"defect": "Mg on Cu's site"}, "method": {"name": "r²SCAN+rVV10 supercell at one k-point, searched from several starting structures in PBEsol, corrected for its size, and set against HSE06's band edges", "program": "VASP 6.6.1, with our DFT code for the band edges and the permittivity, and pydefect 0.10.1 for the correction", "known_error": "Twenty donors' levels were 0.15 eV from measured ones on average, but the seven deeper than 0.1 eV were 0.4 off and the worst 1.4; formation energies were 0.5 eV off for Schottky and Frenkel pairs, nearly all in halides, and a like calculation of neutral oxygen vacancies was 0.8 eV off."}, "notes": ["Charges from +1 to −1 were calculated, in a supercell of 48 atoms whose images lie 11.4 Å apart. There, at one mean-value k-point, away from Γ, VASP relaxed eight defect structures with PBEsol, and then, with r²SCAN+rVV10, the best at each charge that the defect held. A relaxation stops, often at its first step in the second functional, once it is predicted to gain under 4 meV more in the first or 8 meV in the second, and that gain is counted. One that runs out of steps may have up to 50 meV left. The size correction (after Kumagai and Oba) uses a static permittivity of 13.0 to 13.9 by axis, from our DFT code's perturbation theory with r²SCAN. That functional gives this crystal a direct gap of only 0.22 eV, so the permittivity is a rough one, from a coarse k-mesh that avoids the points of high symmetry.", "Only the nearest neighbours are listed, so longer bonds may be left out.", "The remaining notes are on the crystal's structure and ground state.", "r²SCAN+rVV10 puts Cu's and Ag's filled d levels too high, so such a compound's gap is typically 0.6 to 1.1 eV too narrow, and can close.", "With spin–orbit coupling a gap in r²SCAN+rVV10 is usually too narrow, so it needn't be nearer the real one than the gap without."], "caution": "Some of these results are doubtful; see the notes after them.", "structure": {"cell": {"a": 6.151, "c": 11.914}, "sites": [["Cu", "4d", 0, 0.5, 0.25], ["Cd", "2a", 0, 0, 0], ["Ge", "2b", 0, 0, 0.5], ["Te", "8i", 0.2359, 0.2359, 0.3623]], "relaxed_in": "r²SCAN+rVV10", "starting_structure": "a calculated one from the Materials Project"}, "values": {"host_band_gap_eV": 0.68, "stable_charges": [1, 0], "transition_levels": [{"charges": "+1/0", "above_valence_band_eV": 0.67, "below_conduction_band_eV": 0.02, "kind": "shallow donor"}], "formation_energy_with_fermi_level_at_valence_band_top_eV": {"+1": 0.19, "0": 0.85}, "formation_energy_with_fermi_level_in_mid_gap_eV": 0.53, "growth_for_these_energies": {"favours_the_defect": "most", "chemical_potentials_from_elements_at_0_K_eV": {"Mg": -1.92, "Cu": -0.13}, "in_equilibrium_with": ["the phases into which the crystal would decompose, in its place", "solid CdTe from the Materials Project", "solid GeTe from Alexandria", "solid MgTe from the Materials Project"]}}, "ground_state": {"method": "r²SCAN+rVV10", "program": "our DFT code", "energy_above_hull_meV_per_atom": 13, "magnetic_order": "none"}, "notes_on_the_results": {"notes": ["Aligned by the mean electrostatic potential, HSE06's valence-band top lies 0.39 eV below r²SCAN+rVV10's, and its conduction-band bottom 0.13 eV above r²SCAN+rVV10's, whose gap is 0.16 eV with the supercell's settings. Spin–orbit coupling is left out, and may narrow that gap by up to a few tenths of an eV. Unless it is said below, a deep level stays put while those edges move, so its depth changes by that edge's shift.", "The level (+1/0) is shallow: no deeper state of its electron was found by a search that began in PBEsol, and a hydrogen-like model with a calculated band mass of 0.21 free-electron masses binds it by roughly 0.016 eV.", "At a charge of +1, it has 4 Te at 2.74 Å, where Cu had 4 Te at 2.56 Å.", "These energies put the crystal 13 meV per atom above its competing phases of other formulas, which is within the functional's error, so it is taken as level with them, which narrows the chemical potentials' range or fixes them.", "At a charge of −1 the extra electrons spread widely from each of the search's usual starting structures that settled in PBEsol, whose conduction band lies too low. So four distorted starting structures were relaxed again at a k-point where that band lies 0.17 eV higher. None gave a settled structure with those electrons localised in the gap. A DX centre isn't ruled out."]}, "run_times": {"this_property": ["Our DFT code, r²SCAN single point, 2 runs (8 atoms): 18 s (75 k-points) and 19 s (200 k-points) on 4 vCPUs (Intel Xeon).", "Our DFT code, r²SCAN single point with band energies, 5 runs (8 atoms): from 10 s (5×5×5 k-mesh, bands at 7 k-points) to 24 s (75 k-points, bands at 4 k-points) on 4 vCPUs, summing to 88 s.", "Our DFT code, HSE06 single point with band energies, 2 runs (8 atoms, 75 k-points): 49 s (bands at 3 k-points) and 61 s (bands at 1 k-point) on 16 vCPUs.", "Our DFT code, HSE06 single point (8 atoms, 75 k-points): 29 s on 16 vCPUs (AMD EPYC).", "Our DFT code, r²SCAN DFPT permittivity and Born charges with their ground state (8 atoms, 32 k-points): 5.6 min on 4 vCPUs (AMD EPYC 9R45).", "Our DFT code, r²SCAN DFPT Γ-point phonons with their ground state (8 atoms, 32 k-points): 66 min on 4 vCPUs (AMD EPYC 7R43).", "pydefect, finite-size charge corrections, 7 runs: 2 to 3 s each on 4 vCPUs, summing to 19 s.", "Its runs, timed or not, include those on the perfect crystal, and any on an element, but not those behind its hull of competing phases."]}}